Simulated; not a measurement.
{"formula": "Ag3Cl3F2", "space_group": "Cm", "property": "effective masses", "method": {"name": "r²SCAN without spin–orbit coupling or phonons, as the bare bands' conductivity masses, averaged over each edge's carriers at 300 K", "program": "The DFT code and BoltzTraP2 26.3.1", "known_error": "Our tests don't cover masses that fail their checks, or that are from a gap under 0.1 eV."}, "notes": ["Carrier masses, by BoltzTraP2 on the DFT code's bands in r²SCAN without spin–orbit coupling, whose gap is 0.08 eV. They are averaged over the carriers in all of a band edge's valleys at 300 K, with one relaxation time. Below, k is in the reciprocal axes of the conventional cell. The figures in these notes are only a guide, and aren't given as values.", "Values are capped at 50 mₑ. A heavier mass is only rough, and the interpolation's noise can make it far too light."], "caution": "Some of these results are doubtful; see the notes after them.", "values": {"electron_mass_mₑ": null, "hole_mass_mₑ": null}, "structure": {"cell": {"a": 12.318, "b": 4.943, "c": 11.898, "beta": 90.88}, "sites": [["Ag", "2a", 0, 0, 0], ["Ag", "2a", 0.0236, 0, 0.4015], ["Ag", "2a", 0.0529, 0, 0.713], ["Ag", "2a", 0.6628, 0, 0.2206], ["Ag", "2a", 0.703, 0, 0.9006], ["Ag", "2a", 0.7331, 0, 0.5176], ["Cl", "2a", 0.0728, 0, 0.1964], ["Cl", "2a", 0.2036, 0, 0.5057], ["Cl", "2a", 0.6401, 0, 0.703], ["Cl", "2a", 0.8032, 0, 0.0765], ["Cl", "2a", 0.8374, 0, 0.3384], ["Cl", "2a", 0.8818, 0, 0.8228], ["F", "2a", 0.139, 0, 0.879], ["F", "2a", 0.5602, 0, 0.9938], ["F", "2a", 0.5771, 0, 0.3765], ["F", "2a", 0.9511, 0, 0.5641]], "relaxed_in": "r²SCAN", "starting_structure": "a calculated one from the Alexandria database"}, "ground_state": {"method": "r²SCAN", "program": "dft", "energy_above_hull_meV_per_atom": 53, "magnetic_order": "none"}, "notes_on_the_results": {"notes": ["Electrons, whose edge lies at the zone-boundary point k = (1, 0, −0.5): 1.85 mₑ at 6° from c, 5.76 along b and 24.3 at 6° from the normal to the bc plane, with a harmonic mean of 3.97. Their density-of-states mass, with all bands and valleys, is 7.51 mₑ. At the edge's own wavevector, the next band lies 0.19 eV higher. Among the states within 0.1 eV of the edge, that vertical distance falls to about 0.09 eV.", "Holes, whose edge lies at the zone-boundary point k = (0.5, 0.5, −0.5): 1.45 mₑ along c, 2.88 along b and 51 along a, with a harmonic mean of 2.84. Their density-of-states mass, with all bands and valleys, is 6.77 mₑ. At the edge's own wavevector, the next band lies 0.27 eV lower. Among the states within 0.1 eV of the edge, that vertical distance falls to about 0.12 eV.", "With a gap under 0.1 eV the masses are unsure, since a slight error in the levels could close it, or change a light mass greatly.", "The remaining notes are on the crystal's structure and ground state.", "In r²SCAN, a gap as narrow as this crystal's is often half the real one, or less."]}, "run_times": {"this_property": ["r²SCAN single point with band energies, 6 runs (16 atoms, 128 k-points): from 16 s (bands at 2 k-points) to 75 s (bands at 320 k-points) on 16 vCPUs (Intel Xeon), summing to 4.8 min.", "BoltzTraP2, band interpolation and Boltzmann transport (16 atoms, 5 bands, 572 irreducible k-points): 6 s on 4 vCPUs (AMD EPYC).", "Together these used 77 vCPU-minutes."]}}